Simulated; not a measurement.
{"formula": "Ba2MgIr4Ge4", "space_group": "Cmcm", "property": "electric field gradients and quadrupole couplings", "method": {"name": "r²SCAN", "program": "dft", "known_error": "These runs use's own PAW data, which differ from the ground state's."}, "notes": ["The gradients are for atoms at rest. Vzz is the tensor's principal value of largest size. A coupling is the size of eQVzz/h, for the isotope's tabulated quadrupole moment Q (Stone, IAEA, INDC(NDS)-0833, 2021). A site's number counts its element's sites in the structure's order.", "Spin–orbit coupling is left out, which can move the gradients at and beside Ir. In our tests it moved some heavy elements' by next to nothing, and Bi's in Bi₂Se₃ by over half."], "caution": "Some of these results are doubtful; see the notes after them.", "structure": {"cell": {"a": 11.129, "b": 7.135, "c": 11.596}, "sites": [["Ba", "8e", 0.2048, 0, 0], ["Mg", "4c", 0, 0.0183, 0.25], ["Ir", "8f", 0, 0.3223, 0.6299], ["Ir", "8g", 0.1274, 0.3676, 0.25], ["Ge", "8f", 0, 0.3345, 0.0772], ["Ge", "8g", 0.1854, 0.7063, 0.25]], "relaxed_in": "r²SCAN", "starting_structure": "a calculated one from the Materials Project"}, "values": {"sites": {"Ba": {"Vzz_1e21_V_per_m2": 13.2, "asymmetry": 0.14, "isotope": "137Ba", "quadrupole_coupling_size_MHz": 75.1, "highest_NQR_line_MHz": 37.7}, "Mg": {"Vzz_1e21_V_per_m2": -3.03, "asymmetry": 0.41, "isotope": "25Mg", "quadrupole_coupling_size_MHz": 14.6, "highest_NQR_line_MHz": 4.25}, "Ir1": {"Vzz_1e21_V_per_m2": -9.66, "asymmetry": 0.62, "Vzz_axis": "at 15° to its shortest bond (to Ge)", "isotope": "191Ir", "quadrupole_coupling_size_MHz": 191, "highest_NQR_line_MHz": 101}, "Ir2": {"Vzz_1e21_V_per_m2": -12.6, "asymmetry": 0.04, "Vzz_axis": "towards a neighbouring Ge", "isotope": "191Ir", "quadrupole_coupling_size_MHz": 249, "highest_NQR_line_MHz": 125}, "Ge1": {"Vzz_1e21_V_per_m2": -13.3, "asymmetry": 0.7, "isotope": "73Ge", "quadrupole_coupling_size_MHz": 63.1, "highest_NQR_line_MHz": 10.1}, "Ge2": {"Vzz_1e21_V_per_m2": -13.3, "asymmetry": 0.43, "isotope": "73Ge", "quadrupole_coupling_size_MHz": 63.1, "highest_NQR_line_MHz": 10.4}}}, "ground_state": {"method": "r²SCAN", "program": "dft", "energy_above_hull_meV_per_atom": 0, "magnetic_order": "none"}, "notes_on_the_results": {"notes": ["By Löwdin's projections in the DFT code, Ir1's d orbitals hold 8.15 electrons, and dxy + dx²−y² − (dxz + dyz)/2 − dz² is +0.06, with z along the axis of Vzz; Ir2's d orbitals hold 8.14 electrons, and dxy + dx²−y² − (dxz + dyz)/2 − dz² is 0.00, with z along the axis of Vzz. These counts move charge from anions to cations, so they compare only between sites with like neighbours, and to about 0.03 electron. A positive imbalance makes Vzz more positive, but uneven p orbitals, which aren't counted, often outweigh it.", "The gradient at Ir1 and Ir2 is less sure than the known error says.", "At Ba, Mg, Ge1 and Ge2, a coarser mesh of k-points may change the gradient by up to a quarter, or by 0.04 × 10²¹ V/m² where it is small."]}, "run_times": {"this_property": ["r²SCAN single point with electric field gradients (22 atoms, 500 k-points): 2.0 min on 16 vCPUs (Intel Xeon).", "r²SCAN single point with electric field gradients on a coarser k-mesh as a check (22 atoms, 180 k-points): 36 s on 4 vCPUs (AMD EPYC).", "r²SCAN single point (22 atoms, 180 k-points): 41 s on 16 vCPUs (AMD EPYC).", "Together these used 45 vCPU-minutes."]}}